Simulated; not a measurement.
{"formula": "Y2Pt2Zn", "space_group": "Immm", "property": "plasma frequency and Fermi velocity", "method": {"name": "r²SCAN", "program": "The DFT code and BoltzTraP2 26.3.1", "known_error": "In our tests on 28 metals, its plasma frequencies missed the measured ones by 13% in the median and were mostly too high, most of all in the magnets Fe and FeSn, at 1.7 and 2.6 times the measured."}, "notes": ["BoltzTraP2 interpolated the bands from 911 irreducible k-points. The sums over the Fermi surface are at 300 K, without spin–orbit coupling. The plasma frequency is Drude's, unscreened. All electrons are taken to have one mean free path λ, which isn't calculated. Correlations that make electrons heavier are left out."], "values": {"plasma_frequency_eV": 4.24, "rms_fermi_velocity_1e5_m_per_s": 5.16, "resistivity_times_mean_free_path_1e-16_ohm_m2": 15.2, "lowest_plasma_frequency_eV": 2.62, "highest_plasma_frequency_eV": 5.83, "resistivity_times_mean_free_path_along_best_axis_1e-16_ohm_m2": 8.95, "resistivity_times_mean_free_path_along_worst_axis_1e-16_ohm_m2": 32.1}, "structure": {"cell": {"a": 4.349, "b": 5.686, "c": 8.299}, "sites": [["Y", "4i", 0, 0, 0.3014], ["Pt", "4g", 0, 0.2606, 0], ["Zn", "2b", 0, 0.5, 0.5]], "relaxed_in": "r²SCAN", "starting_structure": "a calculated one from the Alexandria database"}, "ground_state": {"method": "r²SCAN", "program": "dft", "energy_above_hull_meV_per_atom": 49, "magnetic_order": "none"}, "notes_on_the_results": {"notes": ["The plasma frequency is 5.83 eV along a, 3.63 along c and 2.62 along b, with a root mean square of 4.24. On their own k-mesh, these sums have 0.53 states per eV and atom at the Fermi level.", "The resistivity times λ is 8.95 × 10⁻¹⁶ Ω m² along a, 18.4 along c and 32.1 along b, with a harmonic mean of 15.2."]}, "run_times": {"this_property": ["r²SCAN single point with band energies, 4 runs (5 atoms, 576 k-points): from 14 s (bands at 136 k-points) to 28 s (bands at 320 k-points) on 4 vCPUs (AMD EPYC), summing to 79 s.", "r²SCAN single point with band energies (5 atoms, 576 k-points, bands at 911 k-points): 10 s on 16 vCPUs (AMD EPYC).", "BoltzTraP2, band interpolation and Boltzmann transport, 3 runs (5 atoms, 4 bands): from 4 s (136 irreducible k-points) to 7 s (911 irreducible k-points) on 4 vCPUs (AMD EPYC), summing to 16 s.", "Together these used 9.0 vCPU-minutes."]}}